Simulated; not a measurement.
{"formula": "Ca2V3O8", "space_group": "C2/m", "property": "quasiparticle band gap", "method": {"name": "G₀W₀ from r²SCAN, without phonons or spin–orbit coupling, but for the values that name the coupling", "program": "VASP 6.6.1", "known_error": "In our tests on 16 magnetic insulators of 3d metals, G₀W₀ from r²SCAN missed the measured gap, mostly an optical one, by 0.35 eV on average and by 1.1 at worst, and was usually too narrow. Our tests of G₀W₀ on magnets broadened the response by 0.4 eV, and not by 0.1 as here, and didn't use VASP's spectral method."}, "notes": ["The d orbitals of V are filled as in the ground state, but neither r²SCAN nor G₀W₀ has a U.", "The least direct gap is taken within one spin.", "VASP gives the quasiparticle levels, in the ground state's magnetic order, and our own scripts extrapolate them in k-points and basis and interpolate them between k-points.", "Coordinates of k are in the reciprocal axes of the conventional cell.", "The remaining notes are on the crystal's structure and ground state.", "r²SCAN+U can choose the wrong magnetic order, or give one to a crystal that really has none.", "A U can give moments to a compound with one d electron that really has none, as it does the metal SrVO₃, and VO₂, whose ions really pair."], "caution": "The crystal's structure or ground state is in some doubt; see the notes after the results.", "structure": {"cell": {"a": 11.136, "b": 6.189, "c": 4.872, "beta": 111.26}, "sites": [["Ca", "4i", 0.2758, 0, 0.8403], ["V", "2a", 0, 0, 0], ["V", "4h", 0, 0.2707, 0.5], ["O", "4i", 0.0996, 0, 0.3934], ["O", "4i", 0.3975, 0, 0.5455], ["O", "8j", 0.1039, 0.2183, 0.8866]], "relaxed_in": "r²SCAN+U (U = 1 eV on V)", "starting_structure": "a calculated one from the Materials Project"}, "values": {"band_gap_eV": 1.21, "gap_type": "indirect", "valence_top_at": "near k = (0, 0.5, 0.5)", "conduction_bottom_at": "zone-boundary point k = (0, 0, 0.5)", "least_direct_gap_eV": 1.38, "least_direct_gap_at": "zone-boundary point k = (0, 0, 0.5)", "numerical_error_eV": 0.08, "band_gap_with_spin_orbit_eV": 1.21, "band_gap_in_r²SCAN_eV": 0.4, "distance_between_the_two_spins'_valence_tops_eV": 2.63, "distance_between_the_two_spins'_conduction_bottoms_eV": 0.55, "quasiparticle_weight_at_valence_top": 0.64, "quasiparticle_weight_at_conduction_bottom": 0.66}, "ground_state": {"method": "r²SCAN+U", "program": "our DFT code", "energy_above_hull_meV_per_atom": 23, "band_gap_eV": 0.96, "magnetic_order": "ferromagnetic", "kind_of_order_is_decided_in_this_method": false}, "notes_on_the_results": {"notes": ["Both edges belong to the majority spin.", "The valence top of the majority spin lies 2.63 eV above the other spin's, and the conduction bottom of the majority spin lies 0.55 eV below the other spin's. The two bottoms lie 0.67 eV apart in r²SCAN+U and 0.64 eV apart in r²SCAN.", "By their charge within the atoms' spheres, at the nearest k-points that were calculated, the states at the top are 72% V d and 17% O p, and those at the bottom 67% V d and 15% O p. Those at the other spin's bottom are 68% V d and 12% O p. In these runs r²SCAN's own gap is 0.40 eV. The electrons' permittivity ε∞, in the RPA on r²SCAN's orbitals, is 5.2 on the finest mesh. The quasiparticles' weights Z are 0.64 at the top and 0.66 at the bottom.", "Convergence: meshes of 8 and 12 k-points, with the screening and the empty bands cut off at 100 eV, put the two edge states 1.28 eV apart. Extrapolating the mesh changes that by −0.02 eV, and extrapolating the basis by −0.04 eV. These steps are numerical, and only their sum is G₀W₀'s gap. The basis's effect was found on a coarse mesh, with cutoffs of up to 360 eV, and carried to these states by a fit on their orbitals. The gap's numerical error is about ±0.08 eV, mostly from the basis. The error of the conduction bottoms' distance is about ±0.07 eV.", "With spin–orbit coupling and the spins along c, the gap is 1.21 eV and the two spins' conduction bottoms lie 0.56 eV apart. The shifts are those of like states in self-consistent r²SCAN+U, at the edges' k-points and others near them in energy. That run has a U of 4 eV, starts from the collinear filling of the d orbitals, and tries no other.", "The main G₀W₀ runs broaden the response by 0.1 eV, on 512 frequencies, and find the self-energy by VASP's spectral method, with their GW step on an unpatched build. Those for the basis's effect, of which only the differences are used, broaden it by 0.4 eV, on 128, without that method. The numerical error has no term for either broadening, which can leave the gap too wide where the starting gap is narrow.", "The numerical error leaves out that of the integral over frequency in the basis's runs, which is least accurate for empty d levels.", "The remaining notes are on the crystal's structure and ground state.", "The magnetic order is undecided, since the lowest states are too close to rank with confidence.", "The gap depends on the order: in r²SCAN+U and on the same k-points, another state, with opposed spins and no net moment, has a gap that is 0.08 eV wider."]}, "run_times": {"this_property": ["Our DFT code, r²SCAN+U single point with band energies (13 atoms, 256 k-points, bands at 3 k-points, spin-polarised): 11 s on 16 vCPUs (AMD EPYC)."]}}